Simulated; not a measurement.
{"material": "Hf0.5Zr0.5O2 with Ca on 6.25% of the cation sites and compensating vacancies on 3.12% of the O sites, as a (001) film at -2% biaxial strain", "series": ["Hf0.5Zr0.5O2 with n Ca on cation sites and n anion vacancies, in a cell of 32 formula units, as a (001) film at -2% strain: the number n changes", "Hf0.5Zr0.5O2 with 2 X on cation sites and 2 anion vacancies, in a cell of 32 formula units, as a (001) film at -2% strain: the element X changes", "Hf0.5Zr0.5O2 with 2 Ca on cation sites and 2 anion vacancies, in a cell of 32 formula units, as a (001) film: the strain changes", "Fluorite oxides with 2 Ca on cation sites and 2 anion vacancies, in a cell of 32 formula units, as a (001) film at -2% strain: the host changes"], "method": "Plane-wave PAW DFT in our DFT code, with static nuclei, in a neutral periodic cell of 32 formula units, Hf15Zr15Ca2O62. Structures were searched with the learned potential PET-MAD, which also proposed the steps, and relaxed on r²SCAN+rVV10's forces at the k-point (¼, ¼, ¼). Values in r²SCAN, PBEsol and LDA are each relaxed again in that functional, on its own lattice, and HSE06's are single points on the r²SCAN+rVV10 structures. Energies, gaps and charges are taken on four k-points that include Γ, after a search for lower electronic states, which also tries spin in the main method, and in the others if the gap is narrow. A gap is between the last filled and the first empty level there, a defect's included. The smooth cutoff is centred at 570 eV, or 510 eV in HSE06. The film is a bulk cell with no surfaces, whose plane is held at this strain from the same composition's stress-free polar phase (positive is tensile). It can stretch and shear out of that plane. The polar phase's long axis is a, its polar and spacer layers alternate along b, and its polar axis is c. Space groups are those of the pure oxides. The starting state was tested for a plateau by relaxing its atoms further, towards 0.001 eV/Å, and then its cell if they moved, and any fall of over 0.5 meV per formula unit was kept. The reversed states and any minimum on a route weren't tested so. The cations are in one fixed quasi-random arrangement. Coordinations are Hoppe's effective ones, with their weighted bond lengths. The dopants' and vacancies' sites aren't searched again in the reversed state, so it can differ in energy. Uniform reversal is a climbing elastic band on which the rows of anions along c are held in step, as is the ions' net shift along a and b. The atoms are otherwise free. A barrier is its top over the starting state. That top wasn't tested for a second unstable direction, so a lower way may lie beside it. The polarisation is half the charge that a reversal moves along c, by Berry phases. Those phases, and the images' and the reversed state's energies, are at (¼, ¼, ¼). The steepest slope is the field along c at which the band's own path would run downhill throughout. Nothing is relaxed in a field, so it only estimates the intrinsic coercive field. Real films switch by nuclei and moving walls, at lower fields. The free path holds no atoms, and its barrier depends on the cell's size. It was searched with PET-MAD, on which its way between the saddles rests. The other methods have only the saddle that is highest in the main one.", "known_errors": ["The checks against measurements give mean differences, for r²SCAN+rVV10 unless another method is named. Our marks were set beforehand. A value's is in brackets, and changes between compositions or stresses have to be within 50% of their size, with 80% going the right way.", "The polarisation by the tetragonal route, against spontaneous ones inferred from Y-doped HfO2 films: 12% off on 3 values (mark 20%). This met our marks.", "That polarisation, against √3 times the remanent one of (111) HfO2 films with Ce, Y or Zr: 2.1 times as large on 5 values (mark 20%); the changes are 46% off; 2 of 2 go the right way. This missed our marks. A remanent value counts only the part of a film that is polar and switches.", "The steepest slope of a uniform reversal's energy against its polarisation, on the route where it's least, against the coercive fields along c of (111) HfO2 films with Ce, Y or Zr: 7.7 times as large on 5 values (mark 50%). This missed our marks. Films switch by nuclei and moving walls.", "Barriers have no measured values. Other dopants weren't checked, nor the effects of vacancies or strain.", "VASP's r²SCAN+rVV10 differs by 4% on 22 barriers (of 74 meV per formula unit on average).", "In undoped crystals, on 24 barriers (of 106 meV per formula unit on average), the differences from the RPA are 5% for r²SCAN+rVV10, 7% for r²SCAN, 5% for PBEsol, 9% for LDA and 12% for HSE06.", "The free path is searched twice, the second time harder, and the lower sound one is kept. ", "Our DFT code warns that the Berry phases' mesh is coarse, but 2×2×4 k-points changed 15 polarisations by 0.3% at most.", "Another quasi-random arrangement of the dopants changed 48 uniform barriers by 11% on average, and 37 meV per formula unit at most."], "doubts": ["Some of these results are doubtful; see the notes after them."], "starting_state": {"r²SCAN+rVV10": {"a_b_c_A": [5.152, 4.944, 5.175], "angles_deg": [89.8, 90.1, 90.0], "volume_per_cation_site_A3": 32.95, "by_element": {"Ca": {"coordination": 5.8, "bond_A": 2.289, "bader_charge_e": 1.58}, "Hf": {"coordination": 6.7, "bond_A": 2.11, "bader_charge_e": 2.72}, "Zr": {"coordination": 6.6, "bond_A": 2.125, "bader_charge_e": 2.68}, "O": {"coordination": 3.4, "bond_A": 2.12, "bader_charge_e": -1.36}}, "mean_anion_shifts_from_fluorite_A": {"tetragonal_along_a": 0.321, "polar_along_c": 0.274, "antipolar_along_c": 0.273}, "mean_stress_in_the_plane_GPa": -9.2}, "gap_eV": {"r²SCAN+rVV10": 4.02, "HSE06": 5.16}}, "uniform_reversal": {"by the tetragonal structure": {"motion": "The threefold oxygens go back through their fluorite sites, and the same layers end polar.", "no_band_to_a_reversed_state": "In r²SCAN+rVV10 the reversed state relaxed to a structure nearer to the tetragonal phase. It ended 0.35 Å rms from the pure tetragonal phase, with 3 atoms over 0.7 Å from its sites, and 18% of the way to the polar phase.", "r²SCAN+rVV10": {"tetragonal_minimum": "a distorted one, in which only 44% of the Hf and Zr that could have eight bonds keep them", "anions'_mean_travel_against_the_cations_A": 0.229, "effective_charge_of_an_anion_over_that_travel_e": -2.06, "images": {"charge_switched_uC_per_cm2": [0.0, 6.5, 14.5, 22.9, 30.3, 37.5, 44.4], "energy_meV_per_formula_unit": [0.0, 8.4, 26.0, 32.9, 27.3, 12.0, 2.9], "largest_force_left_eV_per_A": 0.03}}, "top": {"r²SCAN+rVV10": {"a_b_c_A": [5.152, 4.944, 5.162], "angles_deg": [90.6, 90.6, 90.0], "volume_per_cation_site_A3": 32.86, "by_element": {"Ca": {"coordination": 6.4, "bond_A": 2.33, "bader_charge_e": 1.58}, "Hf": {"coordination": 6.5, "bond_A": 2.106, "bader_charge_e": 2.72}, "Zr": {"coordination": 6.6, "bond_A": 2.135, "bader_charge_e": 2.69}, "O": {"coordination": 3.4, "bond_A": 2.126, "bader_charge_e": -1.36}}, "mean_anion_shifts_from_fluorite_A": {"tetragonal_along_a": 0.271, "polar_along_c": 0.151, "antipolar_along_c": 0.139}, "mean_stress_in_the_plane_GPa": -8.8}, "gap_eV": {"r²SCAN+rVV10": 4.26, "HSE06": 5.39}}}, "with the layers changing roles": {"motion": "The spacer layers turn polar as the polar ones turn into spacers. Halfway is the Pbcn structure, or the tetragonal one where the antipolar shift vanishes.", "barrier_meV_per_formula_unit": {"r²SCAN+rVV10": 64.8, "r²SCAN": 64.0, "PBEsol": 61.0, "LDA": 58.8, "HSE06": 61.3}, "polarisation_uC_per_cm2": {"r²SCAN+rVV10": 51.4, "r²SCAN": 50.0, "PBEsol": 51.6, "LDA": 50.1}, "steepest_slope_as_a_field_there_and_back_MV_per_cm": {"r²SCAN+rVV10": [8.8, 3.5], "r²SCAN": [8.0, 3.1], "PBEsol": [8.4, 2.5], "LDA": [11.1, 3.6]}, "reversed_state's_energy_meV_per_formula_unit": {"r²SCAN+rVV10": 55.8, "r²SCAN": 55.0, "PBEsol": 55.2, "LDA": 57.5}, "antipolar_shift_near_halfway_A": {"r²SCAN+rVV10": 0.03, "r²SCAN": 0.03, "PBEsol": 0.04, "LDA": 0.03}, "r²SCAN+rVV10": {"anions'_mean_travel_against_the_cations_A": 0.53, "effective_charge_of_an_anion_over_that_travel_e": -2.06, "images": {"charge_switched_uC_per_cm2": [0.0, 8.7, 16.8, 25.3, 33.5, 40.3, 45.4, 52.0, 60.7, 70.9, 82.0, 92.3, 102.7], "energy_meV_per_formula_unit": [0.0, 9.0, 21.3, 28.3, 29.1, 27.2, 25.8, 29.2, 43.6, 59.2, 64.7, 61.8, 55.8], "largest_force_left_eV_per_A": 0.03}}, "top": {"r²SCAN+rVV10": {"a_b_c_A": [5.152, 4.944, 5.169], "angles_deg": [90.5, 90.6, 90.0], "volume_per_cation_site_A3": 32.91, "by_element": {"Ca": {"coordination": 6.3, "bond_A": 2.298, "bader_charge_e": 1.57}, "Hf": {"coordination": 6.4, "bond_A": 2.103, "bader_charge_e": 2.72}, "Zr": {"coordination": 6.5, "bond_A": 2.125, "bader_charge_e": 2.69}, "O": {"coordination": 3.3, "bond_A": 2.121, "bader_charge_e": -1.36}}, "mean_anion_shifts_from_fluorite_A": {"tetragonal_along_a": 0.278, "polar_along_c": -0.144, "antipolar_along_c": 0.173}, "mean_stress_in_the_plane_GPa": -10.4}, "gap_eV": {"r²SCAN+rVV10": 4.12, "HSE06": 5.24}}}, "across the cation planes": {"motion": "The threefold oxygens go on through a plane of cations, by the Pbcm structure. That moves charge the opposite way to the other two routes.", "barrier_meV_per_formula_unit": {"r²SCAN+rVV10": 124.1, "r²SCAN": 134.3, "PBEsol": 122.6, "LDA": 121.8, "HSE06": 146.4}, "polarisation_uC_per_cm2": {"r²SCAN+rVV10": 63.7, "r²SCAN": 64.1, "PBEsol": 63.6, "LDA": 65.1}, "steepest_slope_as_a_field_there_and_back_MV_per_cm": {"r²SCAN+rVV10": [19.7, 19.5], "r²SCAN": [20.3, 20.3], "PBEsol": [19.9, 20.1], "LDA": [21.4, 21.3]}, "reversed_state's_energy_meV_per_formula_unit": {"r²SCAN+rVV10": 1.4, "r²SCAN": 1.3, "PBEsol": 1.1, "LDA": 1.4}, "r²SCAN+rVV10": {"anions'_mean_travel_against_the_cations_A": 0.698, "effective_charge_of_an_anion_over_that_travel_e": -1.94, "images": {"charge_switched_uC_per_cm2": [0.0, 9.4, 22.1, 36.5, 52.6, 59.2, 63.0, 66.2, 69.1, 77.1, 91.3, 104.9, 117.7, 127.3], "energy_meV_per_formula_unit": [0.0, 12.0, 57.2, 106.6, 124.0, 120.9, 116.1, 114.3, 119.1, 124.3, 107.1, 58.9, 14.4, 1.4], "largest_force_left_eV_per_A": 0.06}}, "top": {"r²SCAN+rVV10": {"a_b_c_A": [5.152, 4.944, 5.143], "angles_deg": [89.9, 89.8, 90.0], "volume_per_cation_site_A3": 32.75, "by_element": {"Ca": {"coordination": 5.8, "bond_A": 2.307, "bader_charge_e": 1.58}, "Hf": {"coordination": 6.3, "bond_A": 2.105, "bader_charge_e": 2.7}, "Zr": {"coordination": 6.2, "bond_A": 2.123, "bader_charge_e": 2.67}, "O": {"coordination": 3.2, "bond_A": 2.112, "bader_charge_e": -1.35}}, "mean_anion_shifts_from_fluorite_A": {"tetragonal_along_a": 0.382, "polar_along_c": 0.687, "antipolar_along_c": 0.679}, "mean_stress_in_the_plane_GPa": -4.6}, "gap_eV": {"r²SCAN+rVV10": 3.61, "HSE06": 4.76}}}}, "easiest_uniform_route": {"r²SCAN+rVV10": "with the layers changing roles", "r²SCAN": "with the layers changing roles", "PBEsol": "with the layers changing roles", "LDA": "with the layers changing roles", "HSE06": "with the layers changing roles"}, "lowest_free_path_found": {"search": "PET-MAD relaxed 8 paths, towards 2 reversed states. The one that was kept, by its r²SCAN+rVV10 top, began as the route across the cation planes, taken by single rows of oxygen. It has 10 high summits in PET-MAD, of which r²SCAN+rVV10 refined 1.", "barrier_meV_per_formula_unit": {"r²SCAN+rVV10": 17.3, "r²SCAN": 18.2, "PBEsol": 17.4, "LDA": 19.2, "HSE06": 20.6}, "PET-MAD": {"deepest_well_on_the_way_under_both_polar_states_meV_per_formula_unit": 28}, "r²SCAN+rVV10": {"barrier_eV_per_cell": 0.55, "barrier_over_the_lowest_uniform_one": 0.27, "rows_of_oxygen_at_the_top": {"under a fifth of the way": 0, "on their way": 1, "over four fifths of the way": 7}}, "top": {"r²SCAN+rVV10": {"a_b_c_A": [5.152, 4.944, 5.172], "angles_deg": [89.2, 89.7, 90.0], "volume_per_cation_site_A3": 32.93, "by_element": {"Ca": {"coordination": 5.6, "bond_A": 2.293, "bader_charge_e": 1.58}, "Hf": {"coordination": 6.5, "bond_A": 2.105, "bader_charge_e": 2.71}, "Zr": {"coordination": 6.5, "bond_A": 2.126, "bader_charge_e": 2.68}, "O": {"coordination": 3.3, "bond_A": 2.116, "bader_charge_e": -1.35}}, "mean_anion_shifts_from_fluorite_A": {"tetragonal_along_a": 0.289, "polar_along_c": 0.906, "antipolar_along_c": 0.903}, "mean_stress_in_the_plane_GPa": -8.7}, "gap_eV": {"r²SCAN+rVV10": 3.99, "HSE06": 5.13}}}, "changes": {"from": "Hf0.5Zr0.5O2 with Ca on 6.25% of the cation sites and compensating vacancies on 3.12% of the O sites, as a (001) film at 0% biaxial strain", "the barrier to uniform reversal with the layers changing roles, in meV per formula unit": {"r²SCAN+rVV10": 7.1, "r²SCAN": 7.4, "PBEsol": 5.1, "LDA": 3.9, "HSE06": 6.2, "methods_agree_on_the_sign": "yes"}, "the barrier to uniform reversal across the cation planes, in meV per formula unit": {"r²SCAN+rVV10": -20.4, "r²SCAN": -19.2, "PBEsol": -22.0, "LDA": -22.0, "HSE06": -21.9, "methods_agree_on_the_sign": "yes"}, "the barrier on the lowest free path found, in meV per formula unit": {"r²SCAN+rVV10": -13.9, "r²SCAN": -12.3, "PBEsol": -10.8, "LDA": -11.6, "HSE06": -11.5, "methods_agree_on_the_sign": "yes", "note": "The other case's record lists a doubt on this."}, "the polarisation that reverses across the cation planes, in μC/cm²": {"r²SCAN+rVV10": -0.4, "r²SCAN": -0.9, "PBEsol": -0.3, "LDA": 0.8, "methods_agree_on_the_sign": "no"}}, "r²SCAN+rVV10_structure_at_the_top_with_the_layers_changing_roles": {"cell_A": [[10.303, 0.0, 0.0], [0.0, 9.888, 0.0], [-0.105, -0.094, 10.338]], "fractional_positions": {"Ca": "0.0040 0.9880 0.0219; 0.2408 0.4966 0.2732", "Hf": "0.0151 0.0020 0.5263; 0.9936 0.2626 0.7796; 0.0217 0.4887 0.5250; 0.9842 0.7577 0.2842; 0.2673 0.2637 0.5277; 0.2641 0.7581 0.5252; 0.4899 0.2490 0.2833; 0.4926 0.2696 0.7837; 0.5073 0.5181 0.0161; 0.5098 0.4976 0.5273; 0.4863 0.7624 0.2855; 0.7384 0.0089 0.7651; 0.7632 0.2431 0.0173; 0.7661 0.2700 0.5325; 0.7522 0.7526 0.0345", "Zr": "0.9795 0.2582 0.2779; 0.0121 0.4929 0.0347; 0.0111 0.7361 0.7523; 0.2305 0.9917 0.2803; 0.2398 0.9898 0.7748; 0.2385 0.2250 0.0063; 0.2404 0.4945 0.7888; 0.2611 0.7616 0.0350; 0.5089 0.0106 0.0296; 0.5091 0.0019 0.5279; 0.4936 0.7601 0.7730; 0.7424 0.0031 0.2737; 0.7293 0.4973 0.2796; 0.7481 0.5109 0.7816; 0.7602 0.7615 0.5275", "O": "0.1649 0.0903 0.1188; 0.0676 0.0968 0.3582; 0.1789 0.1023 0.6062; 0.1074 0.1178 0.8651; 0.1062 0.3480 0.1465; 0.1290 0.3521 0.4117; 0.1197 0.3622 0.6568; 0.1353 0.3623 0.9009; 0.1741 0.5910 0.0879; 0.0767 0.6104 0.3797; 0.1612 0.6184 0.6358; 0.0728 0.5868 0.8609; 0.1189 0.8395 0.1621; 0.1349 0.8641 0.4079; 0.1146 0.8709 0.6463; 0.1367 0.8514 0.8907; 0.4040 0.1751 0.1162; 0.3263 0.1503 0.3684; 0.4284 0.1599 0.6217; 0.3545 0.1348 0.8666; 0.3935 0.3855 0.4025; 0.3652 0.3987 0.6558; 0.3836 0.3843 0.9158; 0.4108 0.6461 0.1327; 0.3388 0.6560 0.3809; 0.4168 0.6495 0.6250; 0.3490 0.6395 0.8793; 0.3649 0.9019 0.1525; 0.3850 0.8961 0.4043; 0.3654 0.8922 0.6506; 0.3968 0.8862 0.9026; 0.6472 0.1313 0.1349; 0.5773 0.0976 0.3677; 0.6716 0.1133 0.6148; 0.6047 0.1338 0.8806; 0.5567 0.3938 0.1619; 0.6380 0.3599 0.4029; 0.6169 0.3714 0.6542; 0.6395 0.3862 0.9037; 0.6609 0.6113 0.1253; 0.5792 0.6081 0.3774; 0.6630 0.6164 0.6305; 0.6034 0.6353 0.8850; 0.6045 0.8721 0.1496; 0.6375 0.8650 0.4015; 0.6130 0.8740 0.6545; 0.6644 0.8925 0.9094; 0.8935 0.1413 0.1335; 0.8232 0.1548 0.3783; 0.9222 0.1535 0.6218; 0.8569 0.1258 0.8769; 0.8392 0.3847 0.1500; 0.8834 0.3995 0.4052; 0.8686 0.3962 0.6589; 0.8852 0.3847 0.9030; 0.9151 0.6413 0.1269; 0.8198 0.6568 0.3655; 0.9115 0.6423 0.6084; 0.8449 0.6824 0.8698; 0.8528 0.8813 0.1497; 0.8861 0.8953 0.4065; 0.8686 0.8905 0.6683"}}, "notes_on_the_results": {"doubts": ["In PET-MAD the free path passes through a structure 28 meV per formula unit below both polar states. The barrier that is given counts from the start, and the climb out of that structure is larger."]}, "run_times": ["tighter r²SCAN+rVV10 relaxations of the phases in our DFT code, 6 runs (94 atoms): 57 to 196 s each on 8 vCPUs (AMD EPYC 9755, Intel Xeon).", "one route's r²SCAN+rVV10 relaxations and elastic bands in our DFT code, with starts and steps from PET-MAD, 3 runs (94 atoms): 774 to 1,416 s each on 8 vCPUs (AMD EPYC 9755).", "a search for paths with PET-MAD, and its r²SCAN+rVV10 saddles in our DFT code, 2 runs (94 atoms): 534 to 1,259 s each on 16 vCPUs (AMD EPYC 9755, Intel Xeon 6975P-C).", "r²SCAN+rVV10 single points in our DFT code, with a search for lower electronic states and Bader charges (94 atoms): 1,709 s on 8 vCPUs (AMD EPYC 9755).", "the phases, bands and saddle relaxed again in r²SCAN, in our DFT code, with steps from PET-MAD (94 atoms): 1,722 s on 8 vCPUs (AMD EPYC 9755).", "tighter r²SCAN relaxations of the phases in our DFT code (94 atoms): 275 s on 8 vCPUs (AMD EPYC 9755).", "r²SCAN single points in our DFT code, with a search for lower electronic states (94 atoms): 756 s on 8 vCPUs (AMD EPYC 9755).", "the phases, bands and saddle relaxed again in PBEsol, in our DFT code, with steps from PET-MAD (94 atoms): 1,069 s on 8 vCPUs (AMD EPYC 9755).", "tighter PBEsol relaxations of the phases in our DFT code (94 atoms): 276 s on 8 vCPUs (AMD EPYC 9755).", "PBEsol single points in our DFT code, with a search for lower electronic states (94 atoms): 183 s on 8 vCPUs (AMD EPYC 9755).", "the phases, bands and saddle relaxed again in LDA, in our DFT code, with steps from PET-MAD (94 atoms): 1,467 s on 8 vCPUs (AMD EPYC 9755).", "tighter LDA relaxations of the phases in our DFT code (94 atoms): 219 s on 8 vCPUs (AMD EPYC 9755).", "LDA single points in our DFT code, with a search for lower electronic states (94 atoms): 245 s on 8 vCPUs (AMD EPYC 9755).", "HSE06 single points in our DFT code, with a search for lower electronic states (94 atoms): 74 s on one H100.", "r²SCAN+rVV10 single points in our DFT code, with a search for lower electronic states and Berry phases (94 atoms): 2,115 s on 8 vCPUs (AMD EPYC 9755).", "r²SCAN single points in our DFT code, with a search for lower electronic states and Berry phases (94 atoms): 1,620 s on 8 vCPUs (AMD EPYC 9755).", "PBEsol single points in our DFT code, with a search for lower electronic states and Berry phases (94 atoms): 409 s on 8 vCPUs (AMD EPYC 9755).", "LDA single points in our DFT code, with a search for lower electronic states and Berry phases (94 atoms): 416 s on 8 vCPUs (AMD EPYC 9755)."]}